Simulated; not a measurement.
{"formula": "Zn4Ga5Al2", "space_group": "C2/m", "property": "Bader charges", "method": {"name": "r²SCAN, with Bader's analysis of the density", "program": "our DFT code", "known_error": "In our tests on over 100 crystals, our DFT code's and VASP's mean charges of an element differed by 0.01 e in the median, and by about 0.3 e at most, in perchlorates, where our DFT code's match a calculation with all the electrons."}, "notes": ["Sites are numbered by element in the order of the structure's list, and are given only where an element's atoms differ by 0.05 e or more.", "A Bader charge is not an oxidation state: in a salt it's usually smaller, and in an alloy it also counts how the atoms share the space.", "Our own script averages the atoms' charges, and gives any maximum of the density on a bond between two like atoms of a non-metal or metalloid to those atoms.", "Electrons between the atoms, as in an electride, count as an atom's unless the density has a maximum there."], "structure": {"cell": {"a": 22.053, "b": 2.936, "c": 6.091, "beta": 107.98}, "sites": [["Zn", "4i", 0.38, 0, 0.8598], ["Zn", "4i", 0.4626, 0, 0.2908], ["Ga", "2a", 0, 0, 0], ["Ga", "4i", 0.2567, 0, 0.699], ["Ga", "4i", 0.3317, 0, 0.1866], ["Al", "4i", 0.0878, 0, 0.4419]], "relaxed_in": "r²SCAN", "starting_structure": "a calculated one from the Alexandria database"}, "values": {"mean_charges_e": {"Zn": -0.26, "Ga": -0.11, "Al": 0.8}, "charges_of_unlike_sites_e": {"Ga1": -0.25, "Ga2": 0.04, "Ga3": -0.18}, "mean_basin_volumes_Å3": {"Zn": 16.9, "Ga": 18.7, "Al": 13.3}}, "ground_state": {"method": "r²SCAN", "program": "our DFT code", "energy_above_hull_meV_per_atom": 100, "magnetic_order": "none"}, "run_times": {"this_property": ["Our DFT code, r²SCAN single point with Bader charges (11 atoms, 560 k-points): 18 s on 16 vCPUs (AMD EPYC)."]}}